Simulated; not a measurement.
{"formula": "La3Ga3Si", "space_group": "Imm2", "property": "magnetic ground state among collinear orders", "method": {"name": "r²SCAN", "program": "dft", "known_error": "On metals with no moment on V to Ni or in an f shell in our tests, it told rightly whether a magnet has a net moment or is an antiferromagnet in 4 of 7, gave moments to 7 of 18 that have no magnetic order, and made weak magnets' moments several times too large. Its competing phases and elements may have used any of our builds. Put on one zero, their energies agreed within 0.13 meV per atom in nine of ten, but about one magnetic run in fifty ended in another state."}, "notes": ["The moments are spins alone, and a site's is that within a sphere whose radius is about 0.4 of its atom's shortest bond.", "A label such as La1 counts that element's sites, in the structure's order.", "The polarisation is averaged over about 0.1 eV."], "caution": "Some of these results are doubtful; see the notes after them.", "structure": {"cell": {"a": 4.197, "b": 4.519, "c": 19.041}, "sites": [["La", "2a", 0, 0, 0], ["La", "2a", 0, 0, 0.3694], ["La", "2b", 0, 0.5, 0.6813], ["Ga", "2a", 0, 0, 0.5462], ["Ga", "2a", 0, 0, 0.8207], ["Ga", "2b", 0, 0.5, 0.248], ["Si", "2b", 0, 0.5, 0.1199]], "relaxed_in": "r²SCAN", "starting_structure": "a calculated one from the Alexandria database"}, "values": {"magnetic_order": "ferromagnetic", "kind_of_order_is_decided_in_this_method": false, "net_moment_μB_per_formula_unit": 1.05, "magnetisation_T": 0.068, "site_moments_μB": {"La1": 0.17, "La2": 0.18}, "spin_polarisation_at_fermi_level_percent": 32, "list_of_orders": [{"order": "parallel spins", "energy_meV_per_magnetic_atom": 0}, {"order": "no moments", "energy_meV_per_magnetic_atom": 16.6}]}, "ground_state": {"method": "r²SCAN", "program": "dft", "energy_above_hull_meV_per_atom": 25}, "notes_on_the_results": {"notes": ["By their coarse meshes of k-points, the list's energies can be several meV off.", "The magnetic order is undecided, since a rougher run with opposed spins, which are slight within the atomic spheres, ended near or below parallel spins and wasn't followed up. The values are for the lowest of the other states. DFT often gives a metal weak moments that the real one lacks, so this one's may not be real.", "No state is clearly lower than this one, of those found from 12 collinear starts. The list's distances and energies, per magnetic atom, are from rougher runs with fewer k-points, on the structure relaxed from parallel spins. With the two compared states relaxed and with the full k-points, the best other state lies 10.4 meV per magnetic atom higher. One rougher run, whose opposed spins are slight within the atomic spheres, ended 1.0 meV per magnetic atom above parallel spins, and isn't counted among the other states. So parallel spins may lead by less or not at all. The atoms that count as magnetic here are 2/3 of the La."]}}